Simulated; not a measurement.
{"formula": "C8H14O5", "space_group": "P2_1", "property": "effective masses", "method": {"name": "r²SCAN+rVV10 without spin–orbit coupling or phonons, as the bare bands' conductivity masses, averaged over each edge's carriers at 300 K", "program": "The DFT code and BoltzTraP2 26.3.1"}, "notes": ["A carrier's mass is the harmonic mean over directions.", "The distance to the next band is the least at one k-point, among the states within 0.1 eV of the edge.", "Coordinates of k are in the reciprocal axes of the conventional cell.", "The remaining notes are on the crystal's structure and ground state.", "In a crystal of molecules, the gap in r²SCAN+rVV10 was typically 35 to 45% narrower than by G₀W₀ in our tests."], "caution": "Some of these results are doubtful; see the notes after them.", "structure": {"cell": {"a": 6.166, "b": 6.216, "c": 10.764, "beta": 93.57}, "sites": [["C", "2a", 0.0086, 0, 0.0693], ["C", "2a", 0.0023, 0.5745, 0.6224], ["C", "2a", 0.2204, 0.3781, 0.7723], ["C", "2a", 0.2482, 0.1669, 0.6982], ["C", "2a", 0.4063, 0.0371, 0.7837], ["C", "2a", 0.4364, 0.3953, 0.8485], ["C", "2a", 0.4154, 0.4678, 0.3018], ["C", "2a", 0.4282, 0.6412, 0.4025], ["H", "2a", 0.0014, 0.7308, 0.5776], ["H", "2a", 0.0035, 0.4477, 0.5523], ["H", "2a", 0.0537, 0.1489, 0.1181], ["H", "2a", 0.1436, 0.062, 0.3258], ["H", "2a", 0.1279, 0.5287, 0.9982], ["H", "2a", 0.146, 0.9416, 0.0202], ["H", "2a", 0.0922, 0.0879, 0.6779], ["H", "2a", 0.1746, 0.5817, 0.1973], ["H", "2a", 0.3329, 0.9007, 0.829], ["H", "2a", 0.3265, 0.7791, 0.3725], ["H", "2a", 0.4305, 0.4874, 0.9343], ["H", "2a", 0.3795, 0.5839, 0.4924], ["H", "2a", 0.4583, 0.3112, 0.3424], ["H", "2a", 0.4449, 0.9709, 0.2098], ["O", "2a", 0.0416, 0.3337, 0.8448], ["O", "2a", 0.1937, 0.5666, 0.7032], ["O", "2a", 0.2094, 0.4465, 0.2394], ["O", "2a", 0.3479, 0.2006, 0.5834], ["O", "2a", 0.495, 0.1796, 0.8795]], "relaxed_in": "r²SCAN+rVV10", "starting_structure": "a measured one from the Crystallography Open Database"}, "values": {"electron_mass_mₑ": 1.9, "electron_masses_by_direction_mₑ": {"at 5° from [10−1]": 1.0, "along b": 2.5, "at 25° from [101]": 4.7}, "electron_density_of_states_mass_mₑ": 2.2, "effective_density_of_conduction_states_at_300_K_per_cm3": 8e+19, "conduction_bottom_at": "zone-boundary point k = (0.5, 0, −0.5)", "distance_to_the_next_conduction_band_eV": 0.28, "hole_mass_mₑ": 3.7, "hole_masses_by_direction_mₑ": {"along a": 2.0, "along b": 4.9, "normal to the ab plane": 8.7}, "hole_density_of_states_mass_mₑ": 3.5, "effective_density_of_valence_states_at_300_K_per_cm3": 1.6e+20, "valence_top_at": "Γ", "distance_to_the_next_valence_band_eV": 0.04}, "ground_state": {"method": "r²SCAN+rVV10", "program": "dft", "energy_above_hull_meV_per_atom": 249, "magnetic_order": "none"}, "notes_on_the_results": {"notes": ["The remaining notes are on the crystal's structure and ground state.", "Its volume ends 9% smaller than in the measured structure from which it began. The calculation leaves out thermal and zero-point expansion."], "on_the_method": {"known_error": "We have no test on crystals of molecules or on bands as narrow as its holes', whose masses depend strongly on the functional, and whose real carriers often hop as small polarons."}}, "run_times": {"this_property": ["r²SCAN+rVV10 single point with band energies, 5 runs (54 atoms, 24 k-points): from 17 s (bands at 45 k-points) to 64 s (bands at 320 k-points) on 16 vCPUs, summing to 3.2 min.", "BoltzTraP2, band interpolation and Boltzmann transport (54 atoms, 6 bands, 546 irreducible k-points): 3 s on 4 vCPUs (AMD EPYC).", "Together these used 52 vCPU-minutes."]}}